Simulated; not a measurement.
{"material": "amorphous SiO₂/largely crystalline HfO₂ with an oxide layer of 75% Pa and 25% V", "family": "dipole layers between amorphous silica and largely crystalline hafnia", "design": {"dopant": "V", "codopant": "Pa", "share": 75}, "added_cations_1e14_per_cm2": {"Pa": 5.44, "V": 1.81}, "method": "Learned potentials made this structure. NEP89 quenched the two films, and PET-MAD relaxed them, and then, with every mass set to 25 u, melted the middle of the stack at 5000 K, held it at 3200 K for 4.5 ps, cooled it to 1400 K in 9 ps and then to 100 K, and relaxed it. r²SCAN at 500 eV (PAW, Γ point, dipole correction) then relaxed it for up to 12 steps, towards 0.12 eV/Å. Atoms tagged 0 stayed where the potentials put them, and those tagged 2 moved as one body. The undoped stacks' and crystalline oxides' values were calculated beforehand in the DFT code, with the same PAW files. A threshold shift is the vacuum step of a blank, which is the same stack with a layer of HfO₂, less this stack's.", "check_against_measurements": "This method missed its check: for six elements, differences between mean shifts were 0.32 V off, where 0.25 was allowed and predicting no change gives 0.44. That supports a large change's direction, and not its size. The other quantities are unchecked. No measured shift was compared for Pa. No measured shift was compared for V.", "limits": "There is no silicon channel, gate metal or fixed charge, and the layer was put at the interface by hand. The potentials have no explicit long-range electrostatics. PET-MAD's energies favour large dipoles more than r²SCAN's do, so it probably exaggerates differences between layers. The slab's free faces can set its gap. The melt's height is fixed by an assumed volume for each oxide, which the added thickness mostly repeats.", "note": "This is one small glass. Its step scatters from glass to glass by 0.6 to 1.2 V, depending on the layer, so only the mean of many is a prediction. A state's shares are as the DFT code divides it among the atoms, and another division would give other shares.", "zero_of_the_shifts": "The blank only adds HfO₂ to HfO₂, which should shift nothing, yet its vacuum step lies 0.26 ± 0.05 V from that of the stack with no layer, for an unknown cause. So the zero of these shifts is unsure by about that much, and those from the blank were mostly more negative than the measured ones.", "threshold_shift_of_all_cells_V": {"mean": -0.267, "standard_error": 0.06, "cells": 127, "mean_from_the_stack_with_no_layer": -0.001}, "r2SCAN": {"vacuum_step_hafnia_less_silica_eV": -1.62, "slab_gap_eV": 3.166, "highest_filled_state_shares": {"Si": 0.0, "O": 0.92, "Hf": 0.03, "Pa": 0.05, "V": 0.0}, "lowest_empty_state_shares": {"Si": 0.0, "O": 0.22, "Hf": 0.02, "Pa": 0.4, "V": 0.36}, "threshold_shift_V": 0.247, "largest_force_left_eV_per_angstrom": 0.106, "dopants": {"Pa": {"effective_coordination_number": 5.32, "oxygen_bond_angstrom": 2.168, "share_of_its_oxygens_on_Si": 0.28, "share_of_its_oxygens_on_Hf": 0.52}, "V": {"effective_coordination_number": 3.97, "oxygen_bond_angstrom": 1.707, "share_of_its_oxygens_on_Si": 0.0, "share_of_its_oxygens_on_Hf": 0.5}}, "Si_O_Si_bridges": 44, "oxygens_on_one_Si": 8, "O_O_bonds": 0}, "structure_from_the_learned_potentials": {"cell_angstrom": [10.5, 10.5, 30.0], "elements": "Si Si Si O Si O Si O O O O Si Si Si Si O O Si O Si Si O O Si O Si O O Si O O Si O Si O Si Si O Si Si Si O O O O O O O O Si O O O O Si O O O O O O O O O O O O O O O O O O Hf Hf O O O O O O O O O Hf O O O O O O O O Hf O O O Hf O Hf O O Hf O Hf Hf Hf O O O Hf O O Hf Hf O O Hf O O Hf Hf O O O Hf Hf O O Hf Hf O Hf O O O O Hf Hf O O Hf O O O O O Pa V Pa O O O O O O O O Pa Pa O O O O O O O Pa O Pa O V", "tags": "1011110001110111010111011010011010000100011100000101010010010000010101112111121121112221222121112212112211222222221122221121211112112121121212211111111111111111111111111111", "positions_angstrom": [[3.409, 7.233, 11.397], [4.583, 10.281, 6.295], [3.495, 5.06, 13.585], [1.558, 2.076, 11.849], [9.752, 8.984, 12.162], [8.37, 3.774, 10.234], [7.96, 3.932, 8.681], [3.571, 0.845, 5.537], [2.392, 4.998, 7.799], [0.008, 3.379, 14.711], [6.02, 6.864, 9.854], [6.126, 7.95, 11.062], [2.43, 1.911, 6.054], [2.875, 1.135, 11.577], [4.434, 3.228, 10.528], [2.925, 0.706, 10.007], [4.439, 0.126, 7.898], [1.703, 3.697, 11.613], [9.932, 1.533, 7.553], [9.267, 4.818, 11.075], [7.66, 0.141, 11.052], [3.944, 6.128, 12.446], [4.771, 2.489, 9.076], [1.974, 9.239, 13.099], [5.677, 4.034, 11.101], [3.667, 1.329, 8.7], [3.089, 6.603, 9.937], [2.744, 3.464, 5.626], [8.448, 7.494, 6.852], [6.914, 9.279, 10.545], [2.952, 10.448, 12.639], [3.612, 7.319, 6.582], [2.125, 4.389, 13.001], [7.721, 10.218, 6.113], [0.664, 5.128, 5.933], [2.115, 6.365, 8.631], [6.062, 6.389, 8.321], [8.612, 4.898, 12.54], [2.249, 4.91, 6.174], [8.604, 1.15, 8.407], [9.87, 1.815, 5.95], [2.913, 3.878, 10.494], [10.055, 8.595, 10.603], [8.964, 6.259, 10.377], [9.361, 3.34, 5.612], [0.924, 1.578, 5.485], [7.606, 2.42, 8.222], [9.434, 7.773, 8.13], [8.337, 8.736, 5.811], [9.89, 7.33, 9.602], [4.711, 6.505, 7.46], [4.188, 2.082, 11.724], [7.852, 10.403, 7.726], [6.645, 1.278, 11.509], [9.651, 4.77, 6.356], [9.295, 4.494, 7.928], [0.688, 6.45, 9.302], [6.132, 10.405, 5.768], [3.072, 6.178, 5.526], [4.653, 3.952, 13.752], [4.128, 8.732, 5.996], [7.008, 7.414, 7.546], [8.808, 6.131, 6.021], [6.715, 4.896, 8.31], [2.352, 7.602, 7.592], [8.586, 10.111, 12.297], [8.712, 0.802, 5.37], [2.126, 7.979, 12.082], [2.51, 1.845, 7.681], [8.733, 0.725, 9.953], [4.569, 8.359, 11.298], [0.307, 4.324, 11.106], [8.6, 1.705, 24.557], [0.384, 5.222, 19.019], [3.082, 10.49, 20.359], [8.467, 1.982, 16.076], [7.017, 10.492, 18.958], [8.569, 3.456, 22.602], [3.147, 8.389, 17.001], [4.528, 10.48, 18.968], [0.915, 8.691, 24.63], [9.999, 3.303, 19.023], [4.503, 3.396, 19.039], [9.479, 7.681, 13.05], [4.724, 5.194, 23.086], [8.603, 8.698, 24.566], [8.567, 10.445, 22.61], [0.479, 8.631, 16.799], [5.844, 3.447, 22.79], [3.354, 1.698, 24.568], [8.572, 6.956, 22.601], [9.763, 1.558, 20.94], [0.599, 6.95, 22.801], [8.413, 3.499, 20.43], [7.506, 7.86, 18.489], [7.806, 7.408, 15.688], [3.355, 8.689, 24.557], [7.313, 6.947, 24.183], [4.845, 6.98, 19.029], [9.98, 5.202, 23.088], [9.725, 5.198, 20.915], [4.396, 5.18, 20.929], [7.308, 3.451, 24.183], [3.32, 6.927, 22.608], [5.793, 8.824, 19.281], [5.703, 5.088, 19.038], [9.98, 8.697, 23.099], [3.314, 10.45, 22.612], [3.315, 3.438, 22.603], [3.353, 5.185, 24.563], [9.98, 1.699, 23.095], [0.913, 1.7, 24.625], [0.91, 5.2, 24.62], [7.311, 10.449, 24.191], [8.524, 7.091, 20.403], [6.746, 7.308, 12.425], [0.592, 3.449, 22.804], [2.064, 10.445, 24.2], [6.164, 8.695, 24.614], [0.593, 10.447, 22.817], [3.223, 3.401, 20.577], [2.114, 10.137, 16.602], [6.159, 5.198, 24.612], [10.448, 6.125, 15.14], [8.6, 5.206, 24.553], [5.841, 1.677, 19.266], [8.375, 10.374, 20.522], [8.432, 2.257, 13.151], [4.492, 1.65, 20.951], [2.063, 6.941, 24.193], [0.326, 1.452, 19.211], [6.012, 5.057, 17.146], [4.723, 1.699, 23.092], [4.445, 8.794, 20.921], [6.161, 1.704, 24.615], [7.254, 1.774, 20.748], [1.062, 4.649, 17.081], [4.731, 8.693, 23.09], [7.156, 3.541, 16.547], [5.839, 10.448, 22.806], [7.098, 8.677, 20.801], [2.064, 3.445, 24.191], [5.845, 6.944, 22.792], [1.848, 4.85, 20.369], [7.138, 4.356, 14.649], [3.832, 0.439, 15.92], [7.16, 3.322, 18.772], [8.587, 8.966, 17.01], [10.328, 4.568, 15.872], [2.971, 7.011, 20.316], [9.638, 8.731, 20.993], [8.897, 4.611, 16.78], [5.843, 1.925, 17.117], [7.272, 5.34, 20.301], [6.361, 9.759, 16.494], [1.965, 6.531, 18.493], [0.475, 9.844, 12.831], [8.949, 9.822, 15.258], [6.426, 2.946, 12.925], [9.651, 1.291, 14.536], [6.089, 1.299, 14.493], [3.092, 5.834, 14.964], [1.969, 8.79, 20.385], [1.9, 0.346, 18.473], [9.761, 6.787, 18.853], [0.77, 0.866, 15.786], [2.134, 8.866, 14.644], [1.847, 7.07, 16.181], [9.553, 10.493, 18.78], [8.014, 6.402, 13.944], [1.929, 1.804, 20.474], [5.525, 0.635, 15.95]]}, "structure_after_r2SCAN": {"cell_angstrom": [10.5, 10.5, 30.0], "elements": "Si Si Si O Si O Si O O O O Si Si Si Si O O Si O Si Si O O Si O Si O O Si O O Si O Si O Si Si O Si Si Si O O O O O O O O Si O O O O Si O O O O O O O O O O O O O O O O O O Hf Hf O O O O O O O O O Hf O O O O O O O O Hf O O O Hf O Hf O O Hf O Hf Hf Hf O O O Hf O O Hf Hf O O Hf O O Hf Hf O O O Hf Hf O O Hf Hf O Hf O O O O Hf Hf O O Hf O O O O O Pa V Pa O O O O O O O O Pa Pa O O O O O O O Pa O Pa O V", "tags": "1011110001110111010111011010011010000100011100000101010010010000010101112111121121112221222121112212112211222222221122221121211112112121121212211111111111111111111111111111", "positions_angstrom": [[3.468, 7.226, 11.358], [4.583, 10.281, 6.295], [3.599, 5.055, 13.536], [1.607, 2.087, 11.887], [9.816, 8.978, 12.131], [8.401, 3.768, 10.229], [7.96, 3.932, 8.681], [3.571, 0.845, 5.537], [2.392, 4.998, 7.799], [0.138, 3.41, 14.621], [6.044, 6.85, 9.858], [6.166, 7.953, 11.042], [2.43, 1.911, 6.054], [2.921, 1.147, 11.577], [4.444, 3.241, 10.508], [2.929, 0.715, 10.011], [4.439, 0.126, 7.898], [1.736, 3.709, 11.625], [9.932, 1.533, 7.553], [9.292, 4.826, 11.057], [7.717, 0.124, 11.037], [4.027, 6.104, 12.371], [4.771, 2.489, 9.076], [2.058, 9.219, 13.062], [5.708, 4.029, 11.06], [3.667, 1.329, 8.7], [3.114, 6.602, 9.912], [2.744, 3.464, 5.626], [8.448, 7.494, 6.852], [6.986, 9.259, 10.527], [3.02, 10.441, 12.617], [3.612, 7.319, 6.582], [2.196, 4.41, 12.996], [7.721, 10.218, 6.113], [0.664, 5.128, 5.933], [2.115, 6.365, 8.631], [6.062, 6.389, 8.321], [8.604, 4.906, 12.51], [2.249, 4.91, 6.174], [8.604, 1.15, 8.407], [9.87, 1.815, 5.95], [2.926, 3.886, 10.492], [10.114, 8.606, 10.573], [8.982, 6.265, 10.366], [9.361, 3.34, 5.612], [0.924, 1.578, 5.485], [7.606, 2.42, 8.222], [9.434, 7.773, 8.13], [8.337, 8.736, 5.811], [9.909, 7.333, 9.589], [4.711, 6.505, 7.46], [4.237, 2.093, 11.709], [7.852, 10.403, 7.726], [6.696, 1.259, 11.49], [9.651, 4.77, 6.356], [9.295, 4.494, 7.928], [0.697, 6.436, 9.31], [6.132, 10.405, 5.768], [3.072, 6.178, 5.526], [4.742, 3.936, 13.702], [4.128, 8.732, 5.996], [7.008, 7.414, 7.546], [8.808, 6.131, 6.021], [6.715, 4.896, 8.31], [2.352, 7.602, 7.592], [8.661, 10.113, 12.278], [8.712, 0.802, 5.37], [2.184, 7.952, 12.06], [2.51, 1.845, 7.681], [8.783, 0.721, 9.945], [4.611, 8.373, 11.275], [0.331, 4.334, 11.142], [8.714, 1.787, 24.407], [0.494, 5.302, 18.912], [3.184, 10.563, 20.224], [8.604, 2.057, 15.974], [7.13, 10.57, 18.839], [8.684, 3.538, 22.452], [3.272, 8.439, 16.94], [4.635, 10.56, 18.841], [1.03, 8.773, 24.48], [10.115, 3.384, 18.869], [4.614, 3.473, 18.897], [9.511, 7.663, 12.985], [4.838, 5.275, 22.937], [8.718, 8.78, 24.416], [8.681, 10.526, 22.46], [0.612, 8.663, 16.698], [5.958, 3.529, 22.64], [3.468, 1.78, 24.419], [8.687, 7.037, 22.451], [9.89, 1.634, 20.782], [0.714, 7.032, 22.651], [8.533, 3.575, 20.286], [7.625, 7.917, 18.392], [8.058, 7.424, 15.644], [3.47, 8.77, 24.407], [7.428, 7.028, 24.033], [4.971, 7.045, 18.903], [10.094, 5.284, 22.938], [9.849, 5.278, 20.759], [4.527, 5.257, 20.778], [7.423, 3.533, 24.033], [3.435, 7.009, 22.459], [5.913, 8.907, 19.134], [5.834, 5.146, 18.907], [10.094, 8.778, 22.95], [3.429, 10.532, 22.462], [3.43, 3.52, 22.453], [3.468, 5.266, 24.413], [10.095, 1.781, 22.945], [1.027, 1.781, 24.475], [1.025, 5.281, 24.471], [7.426, 10.53, 24.041], [8.623, 7.175, 20.251], [6.792, 7.326, 12.408], [0.706, 3.531, 22.654], [2.179, 10.527, 24.05], [6.279, 8.776, 24.464], [0.708, 10.528, 22.667], [3.329, 3.478, 20.435], [2.215, 10.171, 16.501], [6.273, 5.28, 24.462], [10.64, 6.156, 15.015], [8.715, 5.288, 24.404], [5.952, 1.751, 19.144], [8.486, 10.452, 20.385], [8.518, 2.277, 13.123], [4.598, 1.739, 20.809], [2.178, 7.023, 24.044], [0.431, 1.529, 19.056], [6.118, 5.119, 17.017], [4.838, 1.78, 22.942], [4.562, 8.857, 20.763], [6.276, 1.786, 24.466], [7.37, 1.859, 20.617], [1.187, 4.716, 16.972], [4.846, 8.774, 22.94], [7.265, 3.595, 16.426], [5.953, 10.53, 22.656], [7.197, 8.756, 20.675], [2.178, 3.527, 24.041], [5.96, 7.025, 22.642], [1.985, 4.961, 20.253], [7.19, 4.394, 14.552], [3.941, 0.473, 15.812], [7.273, 3.401, 18.643], [8.809, 8.962, 16.95], [10.459, 4.625, 15.756], [3.149, 7.081, 20.175], [9.741, 8.808, 20.837], [8.995, 4.707, 16.616], [5.954, 1.974, 16.992], [7.4, 5.412, 20.176], [6.466, 9.806, 16.394], [2.058, 6.609, 18.393], [0.548, 9.808, 12.819], [9.051, 9.914, 15.24], [6.511, 2.961, 12.824], [9.77, 1.336, 14.442], [6.164, 1.343, 14.375], [3.252, 5.868, 14.907], [2.107, 8.836, 20.259], [2.002, 0.388, 18.362], [9.862, 6.861, 18.677], [0.888, 0.928, 15.701], [2.246, 8.847, 14.603], [2.023, 7.076, 16.148], [9.671, 10.558, 18.646], [8.057, 6.413, 13.9], [2.044, 1.893, 20.31], [5.63, 0.668, 15.847]]}, "run_times": ["melt and quench of 2 cells with the learned potential PET-MAD, 64 runs (172 atoms): 1,989 to 6,439 s each on 4 vCPUs (AMD EPYC, Intel Xeon).", "r²SCAN relaxation, 128 runs (172 atoms): 423 to 2,079 s each on 16 vCPUs (AMD EPYC, Intel Xeon).", "HSE06 single point, 4 runs (172 atoms): 623 to 1,666 s each on 16 vCPUs (AMD EPYC, Intel Xeon)."]}